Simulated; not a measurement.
{"formula": "ZrW2O8", "space_group": "P2_13", "property": "Pockels effect", "method": {"name": "r²SCAN perturbation theory for χ⁽²⁾, the Raman tensors, the Born charges and the vibrations at Γ, in a clamped cell at 0 K and at low optical frequency", "program": "The DFT code, with our own scripts for combining those by Veithen, Gonze and Ghosez's formula", "known_error": "In our tests on ten bulk crystals with gaps over 1.5 eV in r²SCAN, a main entry was typically 16% from the measured one and 0.6 to 1.3 times it, but three or four times off against films of AlN and GaN, and other entries were rougher."}, "notes": ["r is in Voigt's notation, with x, y and z along a, b and c. Symmetry gives the entries that aren't listed, and all change sign in the inverted crystal.", "Each largest value is over all polarisations of the light and directions of the field. The field's sense, which isn't given, is the one that makes r positive, and its parts' signs follow that.", "A field E changes the refractive index n by −n³rE/2.", "A direction in square brackets is a lattice vector's.", "The values leave out spin–orbit coupling.", "The remaining notes are on the crystal's structure and ground state.", "In a wide-gap oxide of Ti, V, Nb, Ta, Mo or W, the gap in r²SCAN is typically 0 to 15% below the measured edge of absorption, by our tests."], "caution": "Some of these results are doubtful; see the notes after them.", "values": {"largest_r_pm_per_V": 0.57, "largest_n3r_pm_per_V": 3.54, "largest_n3r_over_the_permittivity_along_the_field_pm_per_V": 0.31, "of_the_largest_r": {"light_polarised": "along [111]", "field": "along [111]", "electrons_part_pm_per_V": -0.07, "ions_part_pm_per_V": 0.64, "clamped_permittivity_along_the_field": 11.5, "vibrations_that_give_most": [{"frequency_cm-1": 733, "part_pm_per_V": 0.49, "kinetic_energy": "89% on O and 10% on W"}, {"frequency_cm-1": 92, "part_pm_per_V": 0.37, "kinetic_energy": "74% on W and 26% on O"}]}, "r_pm_per_V": {"r41": -0.49}, "electrons_parts_pm_per_V": {"r41": 0.06}, "ions_parts_pm_per_V": {"r41": -0.55}, "refractive_index": 1.84}, "structure": {"cell": {"a": 9.21}, "sites": [["Zr", "4a", 0.2516, 0.2516, 0.2516], ["W", "4a", 0.5914, 0.5914, 0.5914], ["W", "4a", 0.8497, 0.8497, 0.8497], ["O", "4a", 0.484, 0.484, 0.484], ["O", "4a", 0.7409, 0.7409, 0.7409], ["O", "12b", 0.036, 0.8064, 0.8166], ["O", "12b", 0.0442, 0.3036, 0.188]], "relaxed_in": "r²SCAN", "starting_structure": "a measured one from the Crystallography Open Database"}, "ground_state": {"method": "r²SCAN", "program": "dft", "energy_above_hull_meV_per_atom": 47, "magnetic_order": "none"}, "notes_on_the_results": {"notes": ["The electrons' response keeps r²SCAN's own gap, which is about 4.2 eV on its k-mesh, though a mesh can miss the band edges. The cell is clamped, as above its acoustic resonances, so the part that a piezoelectric strain adds is left out.", "An error of 0.06 eV/Å² in the force constants could change the largest r by up to about 0.09 pm/V.", "The product n³r is largest for about the same light and field as r.", "The ratio of n³r to the clamped permittivity along the field is largest for about the same light and field as r.", "The remaining notes are on the crystal's structure and ground state.", "Another structure of this formula, one built by analogy with a form of ZrMo₂O₈, in space group C2/m, lies 5 meV per atom below the crystal."]}, "run_times": {"this_property": ["r²SCAN DFPT Raman tensors and χ⁽²⁾ with their ground state (44 atoms, 2×2×2 k-mesh, 2×2×2 k-mesh for the density and further k-points of its own for the field's response): 2.2 min on 16 vCPUs (AMD EPYC).", "r²SCAN DFPT Γ-point phonons, permittivity and Born charges with their ground state (44 atoms, 3×3×3 k-mesh, 3×3×3 k-mesh for the density and further k-points of its own for the field's response): 4.0 min on 16 vCPUs (AMD EPYC).", "Together these used 99 vCPU-minutes."]}}